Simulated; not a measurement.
{"formula": "Sr2Cu4SnAs3", "space_group": "P-4m2", "property": "Bader charges", "method": {"name": "r²SCAN, with Bader's analysis of the density", "program": "our DFT code", "known_error": "In our tests on over 100 crystals, our DFT code's and VASP's mean charges of an element differed by 0.01 e in the median, and by about 0.3 e at most, in perchlorates, where our DFT code's match a calculation with all the electrons."}, "notes": ["Sites are numbered by element in the order of the structure's list, and are given only where an element's atoms differ by 0.05 e or more.", "A Bader charge is not an oxidation state: in a salt it's usually smaller, and in an alloy it also counts how the atoms share the space.", "Our own script averages the atoms' charges, and gives any maximum of the density on a bond between two like atoms of a non-metal or metalloid to those atoms.", "Electrons between the atoms, as in an electride, count as an atom's unless the density has a maximum there.", "The values leave out spin–orbit coupling."], "structure": {"cell": {"a": 4.297, "c": 10.509}, "sites": [["Sr", "2g", 0, 0.5, 0.2329], ["Cu", "1a", 0, 0, 0], ["Cu", "1b", 0.5, 0.5, 0], ["Cu", "2g", 0, 0.5, 0.6434], ["Sn", "1c", 0.5, 0.5, 0.5], ["As", "1d", 0, 0, 0.5], ["As", "2g", 0, 0.5, 0.8731]], "relaxed_in": "r²SCAN", "starting_structure": "a calculated one from the Alexandria database"}, "values": {"mean_charges_e": {"Sr": 1.41, "Cu": -0.03, "Sn": 0.03, "As": -0.91}, "charges_of_unlike_sites_e": {"Cu1": 0.11, "Cu2": 0.11, "Cu3": -0.16, "As1": -0.72, "As2": -1.01}, "mean_basin_volumes_Å3": {"Sr": 18.2, "Cu": 15.3, "Sn": 23.7, "As": 24.2}}, "ground_state": {"method": "r²SCAN", "program": "our DFT code", "energy_above_hull_meV_per_atom": 35, "magnetic_order": "none"}, "run_times": {"this_property": ["Our DFT code, r²SCAN single point with Bader charges (10 atoms, 432 k-points): 50 s on 4 vCPUs (AMD EPYC)."]}}